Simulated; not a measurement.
{"formula": "NiCo2IrSe8", "space_group": "P2/m", "property": "Bader charges", "method": {"name": "r²SCAN, with Bader's analysis of the density", "program": "our DFT code", "known_error": "In our tests on over 100 crystals, our DFT code's and VASP's mean charges of an element differed by 0.01 e in the median, and by about 0.3 e at most, in perchlorates, where our DFT code's match a calculation with all the electrons."}, "notes": ["Sites are numbered by element in the order of the structure's list, and are given only where an element's atoms differ by 0.05 e or more.", "A Bader charge is not an oxidation state: in a salt it's usually smaller, and in an alloy it also counts how the atoms share the space.", "Our own script averages the atoms' charges, and gives any maximum of the density on a bond between two like atoms of a non-metal or metalloid to those atoms.", "Electrons between the atoms, as in an electride, count as an atom's unless the density has a maximum there.", "The values leave out spin–orbit coupling.", "The remaining notes are on the crystal's structure and ground state.", "Without a U, r²SCAN can turn an insulating sulfide or selenide with moments into a metal, as r²SCAN did GaV₄S₈ in our tests, though most such metals had no gap in HSE06 either.", "r²SCAN can give a metal moments that are too large, or that the real one lacks, and can choose the wrong order."], "values": {"mean_charges_e": {"Ni": 0.59, "Co": 0.58, "Ir": 0.23, "Se": -0.25}, "charges_of_unlike_sites_e": {"Se1": -0.33, "Se2": -0.23, "Se3": -0.22}, "mean_basin_volumes_Å3": {"Ni": 11.4, "Co": 11.3, "Ir": 17.5, "Se": 21.0}}, "structure": {"cell": {"a": 4.923, "b": 7.447, "c": 5.991, "beta": 89.63}, "sites": [["Ni", "1a", 0, 0, 0], ["Co", "2l", 0.5, 0.2529, 0.5], ["Ir", "1b", 0, 0.5, 0], ["Se", "2m", 0.2024, 0, 0.6173], ["Se", "2n", 0.2062, 0.5, 0.6187], ["Se", "4o", 0.3003, 0.25, 0.125]], "relaxed_in": "r²SCAN", "starting_structure": "a calculated one from the Alexandria database"}, "ground_state": {"method": "r²SCAN", "program": "our DFT code", "energy_above_hull_meV_per_atom": 15, "magnetic_order": "ferrimagnetic"}, "run_times": {"this_property": ["Our DFT code, r²SCAN single point with Bader charges (12 atoms, 420 k-points, spin-polarised): 98 s on 16 vCPUs (AMD EPYC)."]}}